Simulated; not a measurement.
{"formula": "InGaN2", "space_group": "I-42d", "property": "point defect", "of": {"defect": "interstitial N"}, "method": {"name": "HSE06 supercell at one k-point, with the atoms held where r²SCAN left them after a search in PBEsol, and corrected for its size", "program": "VASP 6.6.1, with our DFT code for the band gap and the permittivities, and pydefect 0.10.1 for the correction", "known_error": "This sort of defect wasn't checked systematically, but donors' levels deeper than 0.1 eV were 0.3 eV from measured ones on average, and anion vacancies' 0.5 eV."}, "notes": ["Charges from +3 to −3 were calculated, in a supercell of 64 atoms whose images lie 9.5 Å apart. There, at one mean-value k-point, away from Γ, VASP relaxed 26 defect structures with PBEsol, and then, with r²SCAN, the best at each charge that the defect held. A relaxation stops, often at its first step in the second functional, once it is predicted to gain under 4 meV more in the first or 8 meV in the second, and that gain is counted. One that runs out of steps may have up to 50 meV left. The size correction (after Kumagai and Oba) uses a static permittivity of 12.0 to 12.3 by axis.", "Each charge's spin was chosen at a k-point that splits degenerate levels, and in PBEsol unless another came close there, so a higher one may be the true one. Only its likeliest places were calculated, so a lower one may have been missed. Only the nearest neighbours are listed, so longer bonds may be left out."], "caution": "Some of these results are doubtful; see the notes after them.", "values": {"host_band_gap_eV": 1.5, "stable_charges": [2, 1, 0], "further_charges_may_be_stable": true, "transition_levels": [{"charges": "+2/+1", "above_valence_band_eV": 0.51, "below_conduction_band_eV": 0.99}, {"charges": "+1/0", "above_valence_band_eV": null, "below_conduction_band_eV": null}]}, "structure": {"cell": {"a": 4.771, "c": 9.364}, "sites": [["In", "4a", 0, 0, 0], ["Ga", "4b", 0, 0, 0.5], ["N", "8d", 0.2863, 0.25, 0.125]], "relaxed_in": "r²SCAN", "starting_structure": "a calculated one from the Alexandria database"}, "ground_state": {"method": "r²SCAN", "program": "our DFT code", "energy_above_hull_meV_per_atom": 33, "magnetic_order": "none"}, "notes_on_the_results": {"notes": ["VASP then ran HSE06 on four of the defect's structures and on the perfect cell, with the atoms held. Those are the states that were stable in r²SCAN or might become so, and the hybrid hasn't tested any other charge. The valence-band top is the perfect cell's highest level, moved by r²SCAN's step from its k-point to the true top, and the gap of 1.5 eV is HSE06's by our DFT code.", "As the Fermi level rises through the gap, the defect's charge goes from +2 to +1, then 0. (+2/+1) lies 0.51 eV above the valence-band top and 0.99 eV below the conduction-band bottom. (+1/0) isn't settled: at a charge of 0, a further electron may well be held like the one before it, but this method can't show by how much. It isn't known whether the defect can turn negative.", "Counting from the valence-band top, the study from r²SCAN's energies, in the same gap, has (+3/+2) at 0.05 eV; (+2/+1) at 0.57 eV; (+1/0) not settled.", "At a charge of +1, with two unpaired electrons and 76% of the atoms' spin on two N, it has 1 N at 1.29 Å. At a charge of +2, with one unpaired electron and 76% of the atoms' spin on two N, it has 1 N at 1.21 Å.", "At a charge of +2, HSE06 leaves a force of 2.3 eV/Å, net of any in the perfect cell, on an atom, so that state might gain up to some tenths of an eV by relaxing.", "These further numbers aren't settled. By HSE06's own states, at +3, +2, +1 and 0, (+1/0) lies 0.47 eV inside the conduction band.", "The remaining notes are on the crystal's structure and ground state.", "At its size, the gap in r²SCAN is typically 20 to 40% too narrow, by our tests, and can be under half the real one."]}, "run_times": {"this_property": ["Our DFT code, r²SCAN single point (8 atoms, 5×5×5 k-mesh): 7 s on 4 vCPUs (AMD EPYC).", "Our DFT code, HSE06 single point (8 atoms, 147 k-points): 8.5 min on 16 vCPUs (AMD EPYC).", "Our DFT code, r²SCAN single point with band energies (8 atoms, 6×6×6 k-mesh, bands at 4 k-points): 8 s on 4 vCPUs (AMD EPYC).", "Our DFT code, r²SCAN DFPT Γ-point phonons, permittivity and Born charges with their ground state (8 atoms, 400 k-points, further k-points of its own for the field's response): 30 s on 16 vCPUs (AMD EPYC).", "pydefect, finite-size charge corrections, 33 runs: 2 to 4 s each on 4 vCPUs, summing to 84 s.", "Its runs, timed or not, include those on the perfect crystal, and the semilocal search for the defect's structures."]}}